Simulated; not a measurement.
{"formula": "La2RhPtP2", "space_group": "P-6m2", "property": "orbital make-up of the electronic states", "method": {"name": "r²SCAN, with Löwdin's projections of the states", "program": "our DFT code", "known_error": "In our tests on 61 crystals, our DFT code and VASP agreed within 0.05 eV on a centre and 1 point on a share nine times in ten, but another choice of orbitals often changes a share by 10 to 60% of itself, and typically moves a centre by 0.1 eV, or by 0.3 for an early metal's d and 0.7 for a metal's p."}, "notes": ["Our DFT code projects the states on free atoms' orbitals, made orthogonal by Löwdin's method, and our own script averages over energy, so counts and shares are approximate.", "A shell's centre is the mean energy of the middle 80% of its filled states, over all its element's atoms, and its marks are the means around their 10% and 90% points. Its count includes its share of the bonds, so a formally empty shell has one too.", "Energies are from the Fermi level, and states are counted down to −12 eV, or −17 for La 5d and P 3p. A shell may have gaps between its marks, so its centre is a mean and needn't be a level. Weight in a distant band can pull a mark far out, and the centre too.", "Densities of states are of both spins, and are converged to about 5%, except beside narrow peaks and in dips. Those at the Fermi level are averaged over about 0.1 eV, so beside a steep edge they take in its tail.", "The rest of the states lies in shells that aren't named, such as most elements' outer s, or in no orbital, as between the atoms. Most metals' empty p shells aren't projected on, so their neighbours' counts and shares take in part of that weight.", "The d shell of La is wide enough to take in part of the neighbours' states, so its weight in the filled states and at the Fermi level can be too high.", "The f shell of La is empty in the free atom, so its count is mixed in from other states, and its weight in the filled states and at the Fermi level depends much on the projection.", "These states are calculated without spin–orbit coupling, which would split Pt 5d."], "values": {"filled_shells": {"La 5d": {"electrons_per_atom": 2.0, "centre_eV": -2.88, "lower_mark_eV": null, "upper_mark_eV": -0.5}, "La 4f": {"electrons_per_atom": 0.2, "centre_eV": -1.91, "lower_mark_eV": -5.0, "upper_mark_eV": -0.3}, "Rh 4d": {"electrons_per_atom": 8.4, "centre_eV": -2.4, "lower_mark_eV": -4.5, "upper_mark_eV": -0.7}, "Pt 5d": {"electrons_per_atom": 8.9, "centre_eV": -3.7, "lower_mark_eV": -5.6, "upper_mark_eV": -1.6}, "P 3p": {"electrons_per_atom": 3.7, "centre_eV": -3.49, "lower_mark_eV": -5.8, "upper_mark_eV": -0.7}}, "states_at_the_fermi_level_per_eV_per_atom": 0.26, "mean_states_per_eV_per_atom_in_ranges_from_the_fermi_level": {"−1.5 to 0 eV": 0.68, "−0.3 to 0 eV": 0.42, "0 to 0.3 eV": 0.28, "0 to 1.5 eV": 0.48}, "shares_at_the_fermi_level_percent": {"La 5d": 27, "P 3p": 27, "Rh 4d": 21, "Pt 5d": 10, "La 4f": 6, "the rest": 9}, "states_at_the_fermi_level_per_eV_per_atom_of_its_element": {"La 5d": 0.22, "La 4f": 0.048, "Rh 4d": 0.34, "Pt 5d": 0.16, "P 3p": 0.21}}, "structure": {"cell": {"a": 4.172, "c": 8.328}, "sites": [["La", "2g", 0, 0, 0.2435], ["Rh", "1c", "1/3", "2/3", 0], ["Pt", "1f", "2/3", "1/3", 0.5], ["P", "1d", "1/3", "2/3", 0.5], ["P", "1e", "2/3", "1/3", 0]], "relaxed_in": "r²SCAN", "starting_structure": "a calculated one from the Open Quantum Materials Database"}, "ground_state": {"method": "r²SCAN", "program": "our DFT code", "energy_above_hull_meV_per_atom": 2, "magnetic_order": "none"}, "notes_on_the_results": {"notes": ["Part of La 5d lies far down, among the s bands, which pull its lower mark down to −8.3 eV, so that isn't given as a value.", "Within 1.5 eV of the Fermi level the density of states, per eV and atom and averaged over about 0.1 eV, is highest (0.91) at −0.45 eV. It stays above half of that from −2.63 to −0.18 eV, which reaches beyond those 1.5 eV. Within 1.5 eV of the Fermi level it is lowest (0.26) at the Fermi level."]}, "run_times": {"this_property": ["Our DFT code, r²SCAN single point with density of states (6 atoms, 500 k-points, 2,592-point k-mesh for the density of states): 45 s on 4 vCPUs (AMD EPYC)."]}}